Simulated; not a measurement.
{"formula": "Ba3MgPt2O9", "space_group": "P-3m1", "property": "electric field gradients and quadrupole couplings", "method": {"name": "r²SCAN", "program": "dft", "known_error": "In our tests on 74 crystals, none a known magnet or with a U, 83 quadrupole couplings lay typically 10% from the measured ones, but small ones can be far off, and in four salts with nearly degenerate d orbitals Fe's Mössbauer splittings were mostly 1.6 to 3 times too large."}, "notes": ["The gradients are for atoms at rest. Vzz is the tensor's principal value of largest size. A coupling is the size of eQVzz/h, for the isotope's tabulated quadrupole moment Q (Stone, IAEA, INDC(NDS)-0833, 2021). A site's number counts its element's sites in the structure's order.", "Spin–orbit coupling is left out, which can move the gradients at and beside Pt. In our tests it moved some heavy elements' by next to nothing, and Bi's in Bi₂Se₃ by over half.", "The gradients are those of the magnetic state, whose order, uneven filling of the orbitals or slight distortion can give a site a gradient or an asymmetry that the structure's symmetry forbids. Where it makes a site's atoms differ, the largest is given. An NQR line leaves out the hyperfine field of that order, which would split it.", "The remaining notes are on the crystal's structure and ground state.", "Without a U, r²SCAN can turn an insulating oxide or halide with moments into a metal.", "r²SCAN can give a metal moments that are too large, or that the real one lacks, and can choose the wrong order."], "caution": "Some of these results are doubtful; see the notes after them.", "values": {"sites": {"Ba1": {"Vzz_1e21_V_per_m2": -1.92, "asymmetry": 0.0, "isotope": "137Ba", "quadrupole_coupling_size_MHz": 10.9, "highest_NQR_line_MHz": 5.47}, "Ba2": {"Vzz_1e21_V_per_m2": 1.43, "asymmetry": 0.0, "isotope": "137Ba", "quadrupole_coupling_size_MHz": 8.16, "highest_NQR_line_MHz": 4.08}, "Mg": {"Vzz_1e21_V_per_m2": 0.06, "asymmetry": 0.0, "Vzz_axis": "along c", "isotope": "25Mg", "quadrupole_coupling_size_MHz": 0.285, "highest_NQR_line_MHz": 0.085}, "Pt": {"Vzz_1e21_V_per_m2": null}, "O1": {"Vzz_1e21_V_per_m2": 16.2, "asymmetry": 0.01, "isotope": "17O", "quadrupole_coupling_size_MHz": 10.0, "highest_NQR_line_MHz": 3.0}, "O2": {"Vzz_1e21_V_per_m2": 15.2, "asymmetry": 0.02, "isotope": "17O", "quadrupole_coupling_size_MHz": 9.42, "highest_NQR_line_MHz": 2.83}}}, "structure": {"cell": {"a": 5.725, "c": 7.015}, "sites": [["Ba", "1a", 0, 0, 0], ["Ba", "2d", "1/3", "2/3", 0.334], ["Mg", "1b", 0, 0, 0.5], ["Pt", "2d", "1/3", "2/3", 0.83], ["O", "3e", 0.5, 0, 0], ["O", "6i", 0.1719, 0.8281, 0.6722]], "relaxed_in": "r²SCAN", "starting_structure": "a calculated one from the Alexandria database"}, "ground_state": {"method": "r²SCAN", "program": "dft", "energy_above_hull_meV_per_atom": 51, "magnetic_order": "ferromagnetic"}, "notes_on_the_results": {"notes": ["In 10²¹ V/m², Vzz comes out as −1.19 (asymmetry 0.00) at Pt. That isn't given as a value, since it's what is left of large parts that cancel, on which our codes have disagreed.", "At Ba1, Ba2, O1 and O2, a coarser mesh of k-points may change the gradient by up to a quarter, or by 0.04 × 10²¹ V/m² where it is small.", "The remaining notes are on the crystal's structure and ground state.", "The crystal lies 51 meV per atom above another structure of this formula, one built by analogy with a form of Ba₃MgIr₂O₉, in space group P6_3/mmc.", "The Pt ions lie on a symmetry axis and, by a rough count from the net moment, may have their d level partly filled. Uniform strains that split it led to no clearly lower state, but no run started from a Jahn–Teller distortion that alternates from ion to ion. So r²SCAN could have missed a gap that needs such a distortion, or an order of the orbitals or charges.", "The ground state's Fermi level lies about 0.3 eV below a gap of about 0.5 eV, with 2 holes between them for every 15 atoms.", "The moments vanish in a run with spin–orbit coupling, so the magnetic order that is given may exist only without it."]}, "run_times": {"this_property": ["r²SCAN single point with electric field gradients, 2 runs (15 atoms, spin-polarised): 32 s (525 k-points) and 58 s (972 k-points) on 16 vCPUs (AMD EPYC)."]}}